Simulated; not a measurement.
{"formula": "LiGe2N3", "space_group": "Cmc2_1", "property": "refractive index and optical absorption", "method": {"name": "r²SCAN by independent particles, moved to HSE06's gap, without excitons, local fields, phonons or spin–orbit coupling", "program": "dft", "known_error": "In our tests on 54 crystals with direct gaps over 1.2 eV, it missed the refractive index measured below the gap by 3% on average, while Abbe numbers were about a quarter too high, and absorption near the edge was often only half the measured."}, "notes": ["The remaining notes are on the crystal's structure and ground state.", "The gap in r²SCAN is typically 20 to 30% too narrow, by our tests."], "values": {"refractive_index_at_long_wavelengths": 2.12, "electronic_permittivity": 4.5, "refractive_index_at_589_nm": 2.17, "refractive_index_at_589_nm_by_polarisation": {"along a": 2.18, "along b": 2.15, "along c": 2.18}, "birefringence_at_long_wavelengths": 0.028, "birefringence_at_589_nm": 0.031, "abbe_number": 33, "onset_of_direct_absorption_at_1_per_μm_eV": 4.42, "onset_above_band_gap_eV": 0.04, "onset_of_direct_absorption_at_10_per_μm_eV": 5.21, "direct_absorption_at_589_nm_per_μm": 0, "efficiency_of_an_ideal_solar_cell_0.5_μm_thick_by_direct_absorption_percent": 0.0}, "structure": {"cell": {"a": 9.542, "b": 5.514, "c": 5.046}, "sites": [["Li", "4a", 0, 0.158, 0], ["Ge", "8b", 0.1635, 0.3332, 0.4952], ["N", "4a", 0, 0.2016, 0.5971], ["N", "8b", 0.1874, 0.3518, 0.1269]], "relaxed_in": "r²SCAN", "starting_structure": "a calculated one from the Materials Project"}, "measured": ["The measured optical gap is 3.9 eV, at room temperature, by diffuse reflectance, on a powder, taken here to be of the form with space group Cmc2_1 (Häusler, thesis, 2018).", "A measured optical gap includes the effect of vibrations, which usually narrow it, by as much as 1 eV in the widest gaps. The exciton's binding lowers it too, and only some calculations include that. It can lie above a calculated one where the gap is indirect or forbidden, or where it is read from a Tauc plot, which depends on the kind of transition that is assumed."], "ground_state": {"method": "r²SCAN", "program": "dft", "energy_above_hull_meV_per_atom": 0, "magnetic_order": "none"}, "notes_on_the_results": {"notes": ["Every transition is moved up by 0.89 eV, which makes the least direct gap 4.38 eV, as in HSE06. That is also its band gap.", "The transition across r²SCAN's least direct gap, at Γ, is allowed: its Kane energy 2|p|²/m is 3.55 eV, as a mean over polarisations (0.00 along a, 0.00 along b and 11 along c). Another strong transition lies only 0.06 eV higher, and isn't counted.", "Some polarisation reaches 1 per μm at 4.38 eV, and at 4.73 eV all of them do, a spread of 0.35 eV. By axis, it is first reached at 4.73 eV along a, 4.44 eV along b and 4.38 eV along c.", "Up to 11 eV, the mean ε₂, smoothed, has peaks of 6.6 at 7.1 eV, 6.1 at 8.1 eV, 6.3 at 9.1 eV and 6.7 at 10.0 eV.", "The onsets share the error of HSE06's gap. In our tests on crystals other than halides to which it gave 4 to 6 eV, HSE06 missed 14 measured band gaps by 0.4 eV on average, nearly always too narrow, and 28 edges of absorption by as much, either way."]}, "run_times": {"this_property": ["HSE06 single point with band energies (12 atoms, 48 k-points, bands at 2 k-points): 17 s on 16 vCPUs (AMD EPYC).", "r²SCAN single point with independent-particle optics, 2 runs (12 atoms, 120 k-points): 10 s (1 k-point for the optics, 19 empty bands) and 3.3 min (32 empty bands) on 4 vCPUs (AMD EPYC).", "Together these used 18 vCPU-minutes."]}}